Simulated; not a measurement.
{"formula": "C6H3Cl2OTl", "space_group": "P2_1/c", "property": "point defect", "of": {"defect": "O vacancy"}, "method": {"name": "r²SCAN+rVV10 supercell at one k-point, searched from several starting structures in PBEsol, corrected for its size, and set against HSE06's band edges", "program": "VASP 6.6.1, with our DFT code for the band edges and the permittivity, and pydefect 0.10.1 for the correction", "known_error": "Seven anion vacancies' levels were 0.6 eV from measured ones on average; formation energies were 0.5 eV off for Schottky and Frenkel pairs, nearly all in halides, and a like calculation of neutral oxygen vacancies was 0.8 eV off."}, "notes": ["The remaining notes are on the crystal's structure and ground state.", "The gap in r²SCAN+rVV10 is typically 20 to 30% too narrow, by our tests.", "With spin–orbit coupling a gap in r²SCAN+rVV10 is usually too narrow, so it needn't be nearer the real one than the gap without."], "caution": "Some of these results are doubtful; see the notes after them.", "structure": {"cell": {"a": 3.808, "b": 19.86, "c": 9.657, "beta": 94.3}, "sites": [["Tl", "4e", 0.24, 0.0747, 0.0988], ["H", "4e", 0.1439, 0.6797, 0.5725], ["H", "4e", 0.2098, 0.1124, 0.4858], ["H", "4e", 0.4064, 0.2311, 0.5197], ["C", "4e", 0.2848, 0.6643, 0.6691], ["C", "4e", 0.3582, 0.7107, 0.7741], ["C", "4e", 0.3549, 0.1275, 0.5816], ["C", "4e", 0.3863, 0.5963, 0.6866], ["C", "4e", 0.4293, 0.0803, 0.6851], ["C", "4e", 0.4622, 0.194, 0.6004], ["O", "4e", 0.3197, 0.5519, 0.5871], ["Cl", "4e", 0.2097, 0.7068, 0.2471], ["Cl", "4e", 0.282, 0.5021, 0.1583]], "relaxed_in": "r²SCAN+rVV10", "starting_structure": "a measured one from the Crystallography Open Database"}, "values": {"host_band_gap_eV": 3.78, "stable_charges": [1, 0, -1], "transition_levels": [{"charges": "+1/0", "above_valence_band_eV": 0.17, "below_conduction_band_eV": 3.61}, {"charges": "0/-1", "above_valence_band_eV": 3.31, "below_conduction_band_eV": 0.48}], "formation_energy_with_fermi_level_at_valence_band_top_eV": {"+2": 1.92, "+1": 1.07, "0": 1.24, "-1": 4.55, "-2": 8.56}, "formation_energy_with_fermi_level_in_mid_gap_eV": 1.24, "growth_for_these_energies": {"chemical_potentials_from_elements_at_0_K_eV": {"O": -2.55}, "in_equilibrium_with": ["the phases into which the crystal would decompose, in its place", "Cl₂ gas at 1000 K and 1 bar", "solid (H₃O)Cl from the Materials Project", "solid (H₃O)Cl·2H₂O from the Materials Project"]}, "opposite_growth": {"chemical_potentials_from_elements_at_0_K_eV": {"O": -2.08}, "in_equilibrium_with": ["the phases into which the crystal would decompose, in its place", "elemental C", "solid (H₃O)Cl from the Materials Project", "solid (H₃O)Cl·2H₂O from the Materials Project", "solid CO₂ from the Materials Project"], "adds_to_formation_energy_eV": 0.47}, "unpaired_electrons": {"+1": 1, "0": 0, "-1": 1}, "capture_of_a_carrier": {"charge_before": -1, "captures": "hole", "zero_phonon_line_eV": 3.3, "relaxation_energy_eV": 0.55, "mean_phonon_energy_meV": 39, "huang_rhys_factor": null, "classical_barrier_to_nonradiative_capture_eV": 3.48, "emission_peak_if_radiative_eV": 2.76, "emission_width_at_300_K_eV": 0.43}}, "ground_state": {"method": "r²SCAN+rVV10", "program": "our DFT code", "energy_above_hull_meV_per_atom": 339, "magnetic_order": "none"}, "notes_on_the_results": {"notes": ["Charges from +2 to −2 were calculated, in a supercell of 156 atoms whose images lie 10.6 Å apart. There, at one mean-value k-point, away from Γ, VASP relaxed nine defect structures with PBEsol, and then, with r²SCAN+rVV10, the best at each charge that the defect held. A relaxation stops, often at its first step in the second functional, once it is predicted to gain under 4 meV more in the first or 8 meV in the second, and that gain is counted. One that runs out of steps may have up to 50 meV left. The size correction (after Kumagai and Oba) uses a static permittivity taken as 4.3 to 5.6 by axis. In our DFT code's perturbation theory with r²SCAN a polar vibration is too near zero in frequency to fix the permittivity, and that vibration is taken as real and very soft.", "Aligned by the mean electrostatic potential, HSE06's valence-band top lies 0.34 eV below r²SCAN+rVV10's, and its conduction-band bottom 0.28 eV above r²SCAN+rVV10's, whose gap is 3.16 eV with the supercell's settings. These values leave out spin–orbit coupling, which narrows the ground state's gap by 0.20 eV. Unless it is said below, a deep level stays put while those edges move, so its depth changes by that edge's shift.", "At a charge of 0, its nearest C (at first 1.32 Å away) moves about 0.25 Å inwards. At a charge of −1, with one unpaired electron and 54% of the atoms' spin on two Tl, its nearest C (at first 1.32 Å away) moves by under 0.05 Å on average. At a charge of +1, with one unpaired electron and 62% of the atoms' spin on one C and one Tl, its nearest C (at first 1.32 Å away) moves by under 0.05 Å on average.", "By these energies the crystal can't form from Cl₂, H₂ and O₂ at 1000 K and 1 bar (−1.20 eV for Cl, −0.71 eV for H and −1.10 eV for O), so, of the growths that its competing phases allow, the one that needs the least of those gases is taken, whether or not it is the best. These energies put the crystal 339 meV per atom above its competing phases of other formulas, so it is taken as level with them, which narrows the chemical potentials' range or fixes them.", "At a charge of −1 the defect can capture a hole from the valence-band top, which frees 3.30 eV. The atoms then move, by 9.2 amu^½ Å in mass-weighted distance, and give 0.55 eV to phonons, so the emission peaks at 2.76 eV. Of that relaxation, 0.14 eV is the correction for the cell's size, mostly for the ions' polarisation beyond it. The motion and its forces are only those within the cell. By the forces that set off that motion, the phonons' mean energy is 39 meV, and so the Huang–Rhys factor is 14. That makes the band 0.34 eV wide at half its height in the cold, and 0.43 eV at 300 K. The two states' parabolas cross 3.5 eV up, which is the classical barrier to capture without light. Any error in HSE06's gap passes into these energies. Stiff modes rule the phonons' mean energy, and far softer ones the atoms' motion, so that Huang–Rhys factor can't be trusted. The hole is taken from its band's edge, though by this method it first traps itself in this crystal, by 0.31 eV, which would lower the zero-phonon line by as much. In our tests in GaN, this method's emission peaks were 0.15 to 0.9 eV too low.", "No growth is in equilibrium with so unstable a crystal. Its own atoms' chemical potentials are on average 0.34 eV higher than those that are used, and one element's may be many times that, which would shift the formation energies, but not the levels.", "At a charge of +2, where it isn't stable, the last carriers may be the band's own, which only so small a cell holds near the defect. The level (+1/0) lies inside r²SCAN's own valence band, and would leave the gap if it moved with that edge to HSE06's. By this method, the last hole at a charge of +1 is bound hardly more deeply, if at all, than one that traps itself in the perfect crystal, which gains 0.31 eV with its self-interaction avoided. So it may belong or pass to the host, and that charge may not be stable. By this method, the last electron at a charge of −1 is bound hardly more deeply, if at all, than one that traps itself in the perfect crystal, which gains 0.36 eV with its self-interaction avoided. So it may belong or pass to the host, and that charge may not be stable. In such a compound of Tl, HSE06's gap may be too wide as well as too narrow, and the levels' depths err with it. The edges' error also passes into the formation energies of charged states, and of those with a shallow or localised carrier."]}, "run_times": {"this_property": ["Our DFT code, r²SCAN single point, 2 runs (52 atoms): 10 s (16 k-points) and 22 s (54 k-points) on 16 vCPUs (AMD EPYC).", "Our DFT code, r²SCAN single point with band energies, 4 runs (52 atoms): from 15 s (28 k-points, bands at 4 k-points) to 24 s (16 k-points, bands at 48 k-points) on 16 vCPUs (AMD EPYC), summing to 81 s.", "Our DFT code, HSE06 single point with band energies (52 atoms, 10 k-points, bands at 5 k-points): 3.8 min on 32 vCPUs (AMD EPYC).", "Our DFT code, r²SCAN DFPT Γ-point phonons, permittivity and Born charges with their ground state (52 atoms, 16 k-points, further k-points of its own for the field's response): 4.2 min on 16 vCPUs (AMD EPYC).", "pydefect, finite-size charge corrections, 13 runs: 2 to 4 s each on 4 vCPUs (AMD EPYC), summing to 38 s.", "Its runs, timed or not, include those on the perfect crystal, and any on an element, but not those behind its hull of competing phases."]}}